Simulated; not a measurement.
{"material": "Ni(001) on MgSiN₂(100) (β-NaFeO₂ structure)", "family": "metal films on covalent crystals", "design": {"metal": "Ni(001)", "substrate": "MgSiN2(100)"}, "interface": "Ni(001) on MgSiN₂(100) (β-NaFeO₂ structure)", "metal_structure": "fcc", "model": "A clean film on a clean face, at 0 K. It is strained to a common cell with at least six of its atoms to a layer, and never to a smaller one or a multiple of that, even where the two lattices match, so it usually meets the face at many different sites. The work of adhesion is the work to part them, or twice the metal's surface energy if that is less. The contact angle follows from it by the Young–Dupré equation.", "method": "r²SCAN+rVV10 with PAW at 450 eV, in the DFT code. The learned potential PET-MAD searched for the face's reconstruction and the film's placing, and DFT relaxed the lowest that it found, with the ceramic's lower half held and the film's outer layers rigid. There is no dipole correction. Each material's crystal and surface energy, and an insulator's band edges, were calculated once beforehand, and aren't among this design's timed runs.", "check_against_measurements": {"summary": "This method failed its check. The work of adhesion was compared with published wetting, mostly read at second hand. Nearly all is of liquid drops, whose works were divided by 0.78, the median ratio of the liquids' measured tensions to the calculated surface energies. On 27 pairs, changes were 0.65 J/m² off, where 0.45 was allowed and predicting none gives 0.61, and the values were 0.7 J/m² too high on average, perhaps because the measured faces were oxidised. Changes of metal on one crystal were 0.44 off, against 0.70, and changes of crystal 0.92, against 0.36. The angle was not scored, and the height and the barrier are unchecked. Only six of the listed crystals were compared, and no film of Sb, Bi or a compound.", "properties": {}}, "known_limit": "The work to part is the strained film's, while the metal's surface energy is the unstrained one. The contact angle, the cap on the work of adhesion and any interface energy therefore mix the two, and may be biased where the strain changes the film's area by over 5%, as it does in this cell. The size of that bias wasn't calculated.", "warnings": ["The pair was screened for reactions by a potential with no spin, which can miss this metal's."], "work_of_adhesion_J_per_m2": 2.65, "work_to_part_J_per_m2": 2.65, "work_to_part_before_sides_relax_J_per_m2": 3.58, "work_to_part_by_PET_MAD_J_per_m2": 2.24, "given_back_as_sides_relax_J_per_m2": {"film": 0.19, "ceramic": 0.75}, "contact_angle_degrees": 95, "metal_surface_energy_J_per_m2": 2.91, "ceramic_surface_energy_mean_of_both_faces_J_per_m2": 2.28, "first_layer_above_highest_ceramic_atom_angstrom": 1.76, "first_layer_to_nearest_ceramic_atom": {"Ni–N": {"least_angstrom": 1.88, "mean_angstrom": 2.5, "film_atoms": 10, "film_atoms_near_the_least": 5, "near_means_within_angstrom": 0.35}, "Ni–Mg": {"least_angstrom": 2.46, "mean_angstrom": 2.9, "film_atoms": 10, "film_atoms_near_the_least": 5, "near_means_within_angstrom": 0.35}, "Ni–Si": {"least_angstrom": 2.26, "mean_angstrom": 2.86, "film_atoms": 10, "film_atoms_near_the_least": 5, "near_means_within_angstrom": 0.35}}, "in_the_top_angstrom_of_a_cell_of_the_bare_face": "3 N, 2 Mg and 2 Si", "area_angstrom2": 64.2, "film_principal_strains": [0.0516, 0.0156], "angle_as_laid_between_film_shortest_in_plane_bond_and_face_shortest_repeat_degrees": 0.0, "k_mesh": [5, 2, 1], "electron_barrier_with_HSE06_edges_eV": 3.27, "ceramic_HSE06_gap_on_its_mesh_eV": 5.58, "barrier_range_over_the_middle_atoms_eV": 0.82, "barrier_definition": "The bulk's HSE06 conduction edge, lined up on the electrostatic potential at the slab's middle atoms, less the slab's r²SCAN+rVV10 Fermi level. The range is the span of those atoms' line-ups. That span is between single sites of a thin, relaxed slab, and isn't the mean's error. In 173 test designs the innermost atoms alone moved the mean by at most about 0.25 eV.", "bulk_HSE06_and_r2SCAN_edges_seconds_on_16_CPUs": 57, "crystals": ["MgSiN₂ is indexed in Pna21, with a = 5.263 Å, b = 6.444 Å, c = 4.979 Å, as DFT relaxed it. It started from the Materials Project's entry mp-3677, which PET-MAD relaxed first."], "structure_relaxed_by_PET_MAD": {"cell_angstrom": [[0.0, 4.979, 0.0], [-12.888, 0.0, 0.0], [0.0, 0.0, 26.769]], "elements": ["N", "N", "Mg", "Mg", "Si", "Si", "N", "N", "N", "N", "Si", "Si", "Mg", "Mg", "N", "N", "N", "N", "Mg", "Mg", "Si", "Si", "N", "N", "N", "N", "Si", "Si", "Mg", "Mg", "N", "N", "N", "N", "Mg", "Mg", "Si", "Si", "N", "N", "N", "N", "Si", "Si", "Mg", "Mg", "N", "N", "N", "N", "Mg", "Mg", "Si", "Si", "N", "N", "N", "N", "Si", "Si", "Mg", "Mg", "N", "N", "Ni", "Ni", "Ni", "Ni", "Ni", "Ni", "Ni", "Ni", "Ni", "Ni", "Ni", "Ni", "Ni", "Ni", "Ni", "Ni", "Ni", "Ni", "Ni", "Ni", "Ni", "Ni", "Ni", "Ni", "Ni", "Ni", "Ni", "Ni", "Ni", "Ni", "Ni", "Ni", "Ni", "Ni", "Ni", "Ni", "Ni", "Ni", "Ni", "Ni"], "positions_angstrom": [[-5.499, 4.513, 5.5], [-11.943, 4.513, 5.5], [-5.625, 2.503, 5.537], [-12.069, 2.503, 5.537], [-2.481, 2.601, 6.056], [-8.925, 2.601, 6.056], [-2.608, 4.218, 5.852], [-9.052, 4.218, 5.852], [-3.867, 1.714, 6.28], [-10.311, 1.714, 6.28], [-4.124, 4.934, 6.349], [-10.567, 4.934, 6.349], [-0.771, 4.92, 6.391], [-7.215, 4.92, 6.391], [-0.985, 2.024, 6.592], [-7.428, 2.024, 6.592], [-4.21, 4.555, 8.116], [-10.654, 4.555, 8.116], [-4.063, 2.438, 8.281], [-10.506, 2.438, 8.281], [-0.795, 2.505, 8.318], [-7.239, 2.505, 8.318], [-0.62, 4.223, 8.411], [-7.064, 4.223, 8.411], [-5.841, 1.727, 8.925], [-12.285, 1.727, 8.925], [-5.635, 0.001, 9.025], [-12.079, 0.001, 9.025], [-2.43, 4.919, 9.099], [-8.874, 4.919, 9.099], [-2.22, 2.043, 9.228], [-8.664, 2.043, 9.228], [-5.43, 4.538, 10.714], [-11.921, 4.539, 10.72], [-5.641, 2.431, 10.875], [-12.11, 2.438, 10.861], [-2.401, 2.487, 10.954], [-8.871, 2.489, 10.926], [-2.578, 4.217, 11.066], [-9.073, 4.217, 11.035], [-3.818, 1.727, 11.591], [-10.305, 1.734, 11.558], [-4.025, -0.004, 11.656], [-10.503, 0.006, 11.632], [-0.777, 4.903, 11.8], [-7.243, 4.919, 11.678], [-0.977, 2.049, 11.948], [-7.443, 2.038, 11.831], [-4.252, 4.497, 13.332], [-10.742, 4.511, 13.298], [-4.044, 2.426, 13.584], [-10.508, 2.436, 13.544], [-0.848, 2.458, 13.659], [-7.305, 2.467, 13.539], [-0.641, 4.181, 13.821], [-7.097, 4.191, 13.599], [-5.871, 1.689, 14.146], [-12.314, 1.682, 14.382], [-5.684, -0.037, 14.236], [-12.038, -0.052, 14.389], [-2.494, -0.072, 14.343], [-8.93, -0.066, 14.243], [-2.242, 1.955, 14.568], [-8.721, 1.99, 14.372], [-21.419, 4.19, 16.543], [-18.785, 4.216, 16.345], [-16.326, 4.181, 16.478], [-13.586, 4.168, 16.133], [-23.971, 4.224, 16.311], [-21.479, 6.738, 16.218], [-18.731, 6.704, 16.102], [-16.202, 6.736, 16.201], [-13.714, 6.677, 16.05], [-24.076, 6.73, 16.153], [-22.752, 5.494, 17.902], [-20.098, 5.491, 17.893], [-17.547, 5.495, 17.912], [-14.92, 5.446, 17.858], [-12.434, 5.46, 17.862], [-22.765, 2.917, 17.92], [-20.078, 2.907, 17.902], [-17.569, 2.901, 17.932], [-14.913, 2.942, 17.884], [-12.424, 2.949, 17.88], [-21.417, 4.194, 19.536], [-18.839, 4.194, 19.536], [-16.262, 4.194, 19.536], [-13.684, 4.194, 19.536], [-23.994, 4.194, 19.536], [-21.417, 6.684, 19.536], [-18.839, 6.684, 19.536], [-16.262, 6.684, 19.536], [-13.684, 6.684, 19.536], [-23.994, 6.684, 19.536], [-22.706, 5.439, 21.269], [-20.128, 5.439, 21.269], [-17.551, 5.439, 21.269], [-14.973, 5.439, 21.269], [-12.396, 5.439, 21.269], [-22.706, 2.95, 21.269], [-20.128, 2.95, 21.269], [-17.551, 2.95, 21.269], [-14.973, 2.95, 21.269], [-12.396, 2.95, 21.269]]}, "structure_relaxed_by_DFT": {"cell_angstrom": [[0.0, 4.979, 0.0], [-12.888, 0.0, 0.0], [0.0, 0.0, 26.769]], "elements": ["N", "N", "Mg", "Mg", "Si", "Si", "N", "N", "N", "N", "Si", "Si", "Mg", "Mg", "N", "N", "N", "N", "Mg", "Mg", "Si", "Si", "N", "N", "N", "N", "Si", "Si", "Mg", "Mg", "N", "N", "N", "N", "Mg", "Mg", "Si", "Si", "N", "N", "N", "N", "Si", "Si", "Mg", "Mg", "N", "N", "N", "N", "Mg", "Mg", "Si", "Si", "N", "N", "N", "N", "Si", "Si", "Mg", "Mg", "N", "N", "Ni", "Ni", "Ni", "Ni", "Ni", "Ni", "Ni", "Ni", "Ni", "Ni", "Ni", "Ni", "Ni", "Ni", "Ni", "Ni", "Ni", "Ni", "Ni", "Ni", "Ni", "Ni", "Ni", "Ni", "Ni", "Ni", "Ni", "Ni", "Ni", "Ni", "Ni", "Ni", "Ni", "Ni", "Ni", "Ni", "Ni", "Ni", "Ni", "Ni"], "positions_angstrom": [[-5.499, 4.513, 5.5], [-11.943, 4.513, 5.5], [-5.625, 2.503, 5.537], [-12.069, 2.503, 5.537], [-2.481, 2.601, 6.056], [-8.925, 2.601, 6.056], [-2.608, 4.218, 5.852], [-9.052, 4.218, 5.852], [-3.867, 1.714, 6.28], [-10.311, 1.714, 6.28], [-4.124, 4.934, 6.349], [-10.567, 4.934, 6.349], [-0.771, 4.92, 6.391], [-7.215, 4.92, 6.391], [-0.985, 2.024, 6.592], [-7.428, 2.024, 6.592], [-4.21, 4.555, 8.116], [-10.654, 4.555, 8.116], [-4.063, 2.438, 8.281], [-10.506, 2.438, 8.281], [-0.795, 2.505, 8.318], [-7.239, 2.505, 8.318], [-0.62, 4.223, 8.411], [-7.064, 4.223, 8.411], [-5.841, 1.727, 8.925], [-12.285, 1.727, 8.925], [-5.635, 0.001, 9.025], [-12.079, 0.001, 9.025], [-2.43, 4.919, 9.099], [-8.874, 4.919, 9.099], [-2.22, 2.043, 9.228], [-8.664, 2.043, 9.228], [-5.431, 4.528, 10.71], [-11.92, 4.53, 10.718], [-5.641, 2.428, 10.871], [-12.105, 2.432, 10.858], [-2.397, 2.482, 10.95], [-8.866, 2.483, 10.922], [-2.576, 4.214, 11.066], [-9.07, 4.211, 11.027], [-3.819, 1.72, 11.578], [-10.302, 1.724, 11.546], [-4.027, -0.012, 11.653], [-10.498, -0.005, 11.628], [-0.772, 4.895, 11.816], [-7.243, 4.912, 11.683], [-0.971, 2.045, 11.931], [-7.438, 2.024, 11.818], [-4.257, 4.478, 13.32], [-10.731, 4.489, 13.288], [-4.047, 2.409, 13.567], [-10.509, 2.416, 13.527], [-0.85, 2.432, 13.654], [-7.303, 2.448, 13.531], [-0.637, 4.16, 13.85], [-7.095, 4.172, 13.587], [-5.871, 1.671, 14.136], [-12.303, 1.66, 14.352], [-5.686, -0.053, 14.236], [-12.018, -0.067, 14.385], [-2.508, -0.087, 14.337], [-8.922, -0.091, 14.252], [-2.253, 1.936, 14.528], [-8.723, 1.971, 14.354], [-21.43, 4.197, 16.579], [-18.771, 4.225, 16.377], [-16.307, 4.2, 16.519], [-13.603, 4.187, 16.179], [-23.995, 4.232, 16.36], [-21.526, 6.749, 16.226], [-18.686, 6.704, 16.118], [-16.207, 6.744, 16.233], [-13.718, 6.688, 16.108], [-24.068, 6.712, 16.199], [-22.752, 5.499, 17.956], [-20.094, 5.508, 17.921], [-17.545, 5.498, 17.965], [-14.914, 5.46, 17.915], [-12.441, 5.46, 17.924], [-22.77, 2.923, 17.966], [-20.069, 2.909, 17.929], [-17.564, 2.909, 17.978], [-14.906, 2.954, 17.928], [-12.429, 2.949, 17.929], [-21.414, 4.204, 19.622], [-18.837, 4.204, 19.622], [-16.259, 4.204, 19.622], [-13.682, 4.204, 19.622], [-23.992, 4.204, 19.622], [-21.414, 6.694, 19.622], [-18.837, 6.694, 19.622], [-16.259, 6.694, 19.622], [-13.682, 6.694, 19.622], [-23.992, 6.694, 19.622], [-22.703, 5.449, 21.355], [-20.126, 5.449, 21.355], [-17.548, 5.449, 21.355], [-14.97, 5.449, 21.355], [-12.393, 5.449, 21.355], [-22.703, 2.96, 21.355], [-20.126, 2.96, 21.355], [-17.548, 2.96, 21.355], [-14.97, 2.96, 21.355], [-12.393, 2.96, 21.355]]}, "run_times": ["search of a film's placings with PET-MAD (104 atoms): 95 s on 16 vCPUs (AMD EPYC).", "r²SCAN+rVV10 relaxation of a slab (104 atoms): 274 s on 60 vCPUs (AMD EPYC).", "r²SCAN+rVV10 relaxation of a slab, 4 runs (40 to 64 atoms): 84 to 806 s each on 16 vCPUs (AMD EPYC, Intel Xeon).", "r²SCAN+rVV10 levels of a slab (104 atoms): 148 s on 60 vCPUs (AMD EPYC)."]}